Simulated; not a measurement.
{"formula": "K3AgCr2O8", "space_group": "P-3m1", "property": "refractive index and optical absorption", "method": {"name": "r²SCAN by independent particles, moved to HSE06's gap, without excitons, local fields, phonons or spin–orbit coupling", "program": "dft", "known_error": "In our tests on 54 crystals with direct gaps over 1.2 eV, it missed the refractive index measured below the gap by 3% on average, while Abbe numbers were about a quarter too high, and absorption near the edge was often only half the measured."}, "notes": ["The chromate ion also absorbs light below this gap, by an excitation within the ion, so the gap is no edge of absorption. The onsets and the Abbe number are then too high, and the index too low.", "The onsets share the error of HSE06's gap. We have no test on chromates, and in our tests on 35 oxides of other early transition metals with wide gaps, HSE06 lay 1.0 eV above the measured edge of absorption on average.", "The remaining notes are on the crystal's structure and ground state.", "The gap in r²SCAN is typically 20 to 30% too narrow, by our tests."], "caution": "Some of these results are doubtful; see the notes after them.", "values": {"refractive_index_at_long_wavelengths": 2.0, "electronic_permittivity": 3.99, "refractive_index_at_589_nm": 2.08, "refractive_index_at_589_nm_by_polarisation": {"across c": 2.09, "along c": 2.08}, "birefringence_at_long_wavelengths": 0.009, "birefringence_at_589_nm": 0.002, "abbe_number": 15, "onset_of_direct_absorption_at_1_per_μm_eV": 3.71, "onset_above_band_gap_eV": 0.03, "onset_of_direct_absorption_at_10_per_μm_eV": 3.77, "direct_absorption_at_589_nm_per_μm": 0, "efficiency_of_an_ideal_solar_cell_0.5_μm_thick_by_direct_absorption_percent": 0.5}, "structure": {"cell": {"a": 5.814, "c": 7.528}, "sites": [["K", "1a", 0, 0, 0], ["K", "2d", "1/3", "2/3", 0.341], ["Ag", "1b", 0, 0, 0.5], ["Cr", "2d", "1/3", "2/3", 0.7815], ["O", "2d", "1/3", "2/3", 0.9966], ["O", "6i", 0.1797, 0.8203, 0.7038]], "relaxed_in": "r²SCAN", "starting_structure": "a calculated one, made by putting other elements into a structure from the Materials Project or the Crystallography Open Database and relaxing it with the learned potential PET-OMat"}, "ground_state": {"method": "r²SCAN", "program": "dft", "energy_above_hull_meV_per_atom": 0, "magnetic_order": "none"}, "notes_on_the_results": {"notes": ["Every transition is moved up by 1.20 eV, which makes the least direct gap 3.71 eV, as in HSE06. The band gap in HSE06 is 3.67 eV, and without phonons nothing is absorbed between the two.", "The transition across r²SCAN's least direct gap, at L, is weak: its Kane energy 2|p|²/m is 0.27 eV, as a mean over polarisations (0.35 across c and 0.13 along c). That is summed over the 2 transitions within about 0.03 eV of the lowest. The first transition at that point whose mean Kane energy is 1 eV or more lies 1.57 eV higher. But absorption is strong just above that gap, so the transition across the least direct gap doesn't describe the edge.", "The polarisations' onsets lie close together: their spread, from where one reaches 1 per μm to where all do, is 0.02 eV.", "Up to 11 eV, the mean ε₂, smoothed by 0.1 eV, has 7 peaks, of which the lowest in energy and the most prominent are 3.6 at 3.9 eV, 5.5 at 4.9 eV, 8.2 at 5.7 eV and 3.6 at 8.3 eV.", "Spin–orbit coupling, which is left out, narrows the band gap by 0.07 eV, and may move the onsets by as much."]}, "run_times": {"this_property": ["HSE06 single point with band energies (14 atoms, 48 k-points, bands at 4 k-points): 25 s on 16 vCPUs (Intel Xeon).", "r²SCAN single point with independent-particle optics (14 atoms, 100 k-points, 117 bands, k·p interpolation between the k-points): 30 s on 4 vCPUs (AMD EPYC).", "r²SCAN single point with independent-particle optics (14 atoms, 100 k-points, 1 k-point for the optics, 34 empty bands): 25 s on 4 vCPUs (Intel Xeon).", "Together these used 10 vCPU-minutes."]}}